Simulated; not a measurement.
{"formula": "RbGdMnS3", "space_group": "Cmcm", "property": "magnetic ground state among collinear orders", "method": {"name": "r²SCAN+rVV10", "program": "dft", "known_error": "On insulators without a U in our tests, it told rightly whether a magnet has a net moment or is an antiferromagnet in 124 of 135, missed measured ordered moments by 0.4 μB on average, and gave an order to 9 of 22 that really have none. Its competing phases and elements may have used any of our builds. Put on one zero, their energies agreed within 0.13 meV per atom in nine of ten, but about one magnetic run in fifty ended in another state."}, "notes": ["The moments are spins alone, and a site's is that within a sphere whose radius is about 0.4 of its atom's shortest bond.", "A label such as S2 counts that element's sites, in the structure's order.", "Without a U, the gap in r²SCAN+rVV10 of a compound with moments on an open d shell can be several times too narrow."], "caution": "Some of these results are doubtful; see the notes after them.", "structure": {"cell": {"a": 4.051, "b": 14.451, "c": 10.717}, "sites": [["Rb", "4c", 0, 0.2607, 0.25], ["Gd", "4a", 0, 0, 0], ["Mn", "4c", 0, 0.5392, 0.25], ["S", "4c", 0, 0.9458, 0.25], ["S", "8f", 0, 0.3774, 0.5621]], "relaxed_in": "r²SCAN+rVV10", "starting_structure": "a calculated one from the Open Quantum Materials Database"}, "values": {"magnetic_order": "antiferromagnetic", "kind_of_order_is_decided_in_this_method": true, "net_moment_μB_per_formula_unit": 0.0, "site_moments_μB": {"Gd": [6.96, -6.96], "Mn": [3.99, -3.99], "S2": [0.04, -0.04]}, "list_of_orders": [{"order": "the ground state's order (spins opposed in all of the Mn–Mn pairs at 4.07 Å, none at 5.49 Å, half of the Gd–Mn pairs at 3.42 Å and half at 7.17 Å)", "energy_meV_per_magnetic_atom": -50}, {"order": "spins opposed in all of the Mn–Mn pairs at 4.07 Å, all at 5.49 Å, half of the Gd–Mn pairs at 3.42 Å and all at 7.17 Å", "energy_meV_per_magnetic_atom": -44}, {"order": "spins opposed in all of the Mn–Mn pairs at 4.07 Å, all at 5.49 Å, half of the Gd–Mn pairs at 3.42 Å and none at 7.17 Å", "energy_meV_per_magnetic_atom": -44}, {"order": "Gd opposed to Mn (spins opposed in none of the Mn–Mn pairs at 4.07 Å, none at 5.49 Å, all of the Gd–Mn pairs at 3.42 Å and all at 7.17 Å)", "energy_meV_per_magnetic_atom": -23}, {"order": "parallel spins", "energy_meV_per_magnetic_atom": 0}]}, "ground_state": {"method": "r²SCAN+rVV10", "program": "dft", "energy_above_hull_meV_per_atom": 12}, "notes_on_the_results": {"notes": ["By their coarse meshes of k-points, the list's energies can be several meV off.", "Mn spins are opposed in all of the Mn–Mn pairs at 4.05 Å and in none at 5.48 Å. Gd spins are opposed in all of the Gd–Gd pairs at 4.05 Å and in all at 5.36 Å.", "This is the lowest state found from ten collinear starts. The list's distances and energies, per Gd or Mn atom, are from rougher runs with fewer k-points, on the structure relaxed from parallel spins. With the two compared states relaxed and with the full k-points, this state lies 53 meV per Gd or Mn atom below parallel spins. The list leaves out further states, from −31 up."]}}